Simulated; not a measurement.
{"formula": "Ti6ZnBi", "space_group": "P-6m2", "property": "electric field gradients and quadrupole couplings", "method": {"name": "r²SCAN", "program": "dft", "known_error": "In our tests on 74 crystals, none a known magnet or with a U, 83 quadrupole couplings lay typically 10% from the measured ones, but small ones can be far off, and in four salts with nearly degenerate d orbitals Fe's Mössbauer splittings were mostly 1.6 to 3 times too large."}, "notes": ["The gradients are for atoms at rest. Vzz is the tensor's principal value of largest size. A coupling is the size of eQVzz/h, for the isotope's tabulated quadrupole moment Q (Stone, IAEA, INDC(NDS)-0833, 2021, and for Bi arXiv:2503.19488). A site's number counts its element's sites in the structure's order. The gradients are calculated with harder PAW data than usual, which can change the gradients at elements other than Bi by about a tenth.", "Spin–orbit coupling is left out, which can move the gradients at and beside Bi. In our tests it moved some heavy elements' by next to nothing, and Bi's in Bi₂Se₃ by over half.", "The gradients are those of the magnetic state, whose order, uneven filling of the orbitals or slight distortion can give a site a gradient or an asymmetry that the structure's symmetry forbids. Where it makes a site's atoms differ, the largest is given. An NQR line leaves out the hyperfine field of that order, which would split it."], "caution": "Some of these results are doubtful; see the notes after them.", "values": {"sites": {"Ti1": {"Vzz_1e21_V_per_m2": -1.77, "asymmetry": 0.44, "isotope": "49Ti", "quadrupole_coupling_size_MHz": 10.6, "highest_NQR_line_MHz": 2.22}, "Ti2": {"Vzz_1e21_V_per_m2": 3.46, "asymmetry": 0.9, "isotope": "49Ti", "quadrupole_coupling_size_MHz": 20.6, "highest_NQR_line_MHz": 4.04}, "Zn": {"Vzz_1e21_V_per_m2": 0.98, "asymmetry": 0.0, "isotope": "67Zn", "quadrupole_coupling_size_MHz": 2.9, "highest_NQR_line_MHz": 0.87}, "Bi": {"Vzz_1e21_V_per_m2": 4.74, "asymmetry": 0.0, "Vzz_axis": "along c", "isotope": "209Bi", "quadrupole_coupling_size_MHz": 48.3, "highest_NQR_line_MHz": 8.06}}}, "structure": {"cell": {"a": 5.84, "c": 4.778}, "sites": [["Ti", "3j", 0.5053, 0.4947, 0], ["Ti", "3k", 0.8339, 0.1661, 0.5], ["Zn", "1a", 0, 0, 0], ["Bi", "1d", "1/3", "2/3", 0.5]], "relaxed_in": "r²SCAN", "starting_structure": "a calculated one from the Alexandria database"}, "ground_state": {"method": "r²SCAN", "program": "dft", "energy_above_hull_meV_per_atom": 57, "magnetic_order": "ferrimagnetic"}, "notes_on_the_results": {"notes": ["By Löwdin's projections, Bi's p orbital along the axis of Vzz holds 1.32 electrons, and the two across it 1.29 each on average. These counts move charge from anions to cations, so they compare only between sites with like neighbours, and to about 0.03 electron. In our tests an imbalance of under 0.2 electron followed the gradient poorly.", "At Ti1, Ti2 and Zn, a coarser mesh of k-points may change the gradient by up to a quarter, or by 0.04 × 10²¹ V/m² where it is small.", "Where the asymmetry is near 1, Vzz's sign and axis say little.", "The remaining notes are on the crystal's structure and ground state.", "DFT often gives a metal weak moments that the real one lacks, so this one's may not be real."]}, "run_times": {"this_property": ["r²SCAN single point with electric field gradients, 2 runs (8 atoms, spin-polarised, 800 eV cutoff): 87 s (1,573 k-points) and 4.2 min (3,332 k-points) on 16 vCPUs (Intel Xeon).", "r²SCAN single point (8 atoms, 891 k-points, spin-polarised): 3.2 min on 4 vCPUs (Intel Xeon).", "Together these used 1.7 vCPU-hours."]}}